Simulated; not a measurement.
{"formula": "MgVNi14", "space_group": "P4/mmm", "property": "electric field gradients and quadrupole couplings", "method": {"name": "r²SCAN", "program": "our DFT code", "known_error": "In our tests on 74 crystals, none a known magnet or with a U, 83 quadrupole couplings lay typically 10% from the measured ones, but small ones can be far off, and in four salts with nearly degenerate d orbitals Fe's Mössbauer splittings were mostly 1.6 to 3 times too large."}, "notes": ["The gradients are for atoms at rest. Vzz is the tensor's principal value of largest size. A coupling is the size of eQVzz/h, for the isotope's tabulated quadrupole moment Q (Stone, IAEA, INDC(NDS)-0833, 2021). A site's number counts its element's sites in the structure's order.", "The gradients are those of the magnetic state, whose order, uneven filling of the orbitals or slight distortion can give a site a gradient or an asymmetry that the structure's symmetry forbids. Where it makes a site's atoms differ, the largest is given. An NQR line leaves out the hyperfine field of that order, which would split it.", "The remaining notes are on the crystal's structure and ground state.", "r²SCAN can give a metal moments that are too large, or that the real one lacks, and can choose the wrong order."], "caution": "Some of these results are doubtful; see the notes after them.", "values": {"sites": {"Mg": {"Vzz_1e21_V_per_m2": 0.09, "asymmetry": 0.0, "isotope": "25Mg", "quadrupole_coupling_size_MHz": 0.441, "highest_NQR_line_MHz": 0.132}, "V": {"Vzz_1e21_V_per_m2": -0.89, "asymmetry": 0.0, "Vzz_axis": "along c", "isotope": "51V", "quadrupole_coupling_size_MHz": 1.12, "highest_NQR_line_MHz": 0.24}, "Ni1": {"Vzz_1e21_V_per_m2": -1.4, "asymmetry": 0.0, "isotope": "61Ni", "quadrupole_coupling_size_MHz": 5.49, "highest_NQR_line_MHz": 2.75}, "Ni2": {"Vzz_1e21_V_per_m2": 2.54, "asymmetry": 0.0, "isotope": "61Ni", "quadrupole_coupling_size_MHz": 9.95, "highest_NQR_line_MHz": 4.97}, "Ni3": {"Vzz_1e21_V_per_m2": 1.26, "asymmetry": 0.21, "isotope": "61Ni", "quadrupole_coupling_size_MHz": 4.94, "highest_NQR_line_MHz": 2.49}, "Ni4": {"Vzz_1e21_V_per_m2": 2.21, "asymmetry": 0.79, "isotope": "61Ni", "quadrupole_coupling_size_MHz": 8.66, "highest_NQR_line_MHz": 4.76}, "Ni5": {"Vzz_1e21_V_per_m2": -0.48, "asymmetry": 0.41, "isotope": "61Ni", "quadrupole_coupling_size_MHz": 1.89, "highest_NQR_line_MHz": 0.97}}}, "structure": {"cell": {"a": 4.98, "c": 7.026}, "sites": [["Mg", "1a", 0, 0, 0], ["V", "1c", 0.5, 0.5, 0], ["Ni", "1b", 0, 0, 0.5], ["Ni", "1d", 0.5, 0.5, 0.5], ["Ni", "2e", 0, 0.5, 0.5], ["Ni", "2f", 0, 0.5, 0], ["Ni", "8r", 0.2539, 0.2539, 0.2559]], "relaxed_in": "r²SCAN", "starting_structure": "a calculated one from the Alexandria database"}, "ground_state": {"method": "r²SCAN", "program": "our DFT code", "energy_above_hull_meV_per_atom": 39, "magnetic_order": "ferrimagnetic"}, "notes_on_the_results": {"notes": ["By Löwdin's projections, V's d orbitals hold 3.96 electrons, and dxy + dx²−y² − (dxz + dyz)/2 − dz² is −0.04, with z along the axis of Vzz. These counts move charge from anions to cations, so they compare only between sites with like neighbours, and to about 0.03 electron. A positive imbalance makes Vzz more positive, but uneven p orbitals, which aren't counted, often outweigh it.", "The gradient at Ni1, Ni2, Ni3, Ni4 and Ni5 is less sure than the known error says. In our repeats of gradients over 0.3 × 10²¹ V/m² that passed our other checks, our DFT code's and VASP's sizes differed by over a quarter at 17 of 48 sites of Ni and 12 of 44 of Ir, against 4% of all others.", "At Mg, Ni1, Ni2, Ni3, Ni4 and Ni5, a coarser mesh of k-points may change the gradient by up to a quarter, or by 0.04 × 10²¹ V/m² where it is small."]}, "run_times": {"this_property": ["Our DFT code, r²SCAN single point with electric field gradients, 2 runs (16 atoms, spin-polarised): 1.9 min (490 k-points) and 2.4 min (1,134 k-points) on 16 vCPUs (Intel Xeon).", "Our DFT code, r²SCAN single point (16 atoms, 1,210 k-points, spin-polarised): 2.2 min on 16 vCPUs (Intel Xeon).", "Together these used 1.7 vCPU-hours."]}}